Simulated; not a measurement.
{"formula": "Ba2Si", "space_group": "Fm-3m", "property": "band gap", "method": {"name": "HSE06, without phonons or spin–orbit coupling, but for the values that name the coupling", "program": "dft", "known_error": "In our tests on 27 semiconductors to which it gave under 1 eV, HSE06 missed the measured gap by 0.2 eV on average."}, "notes": ["The change that spin–orbit coupling makes to the gap is from HSE06 made self-consistent with it.", "In our tests on 16 gaps under 4 eV, HSE06 with the coupling was 0.2 eV narrower than measured on average, and it can be 1 eV narrower in an ionic crystal."], "caution": "The crystal's structure or ground state is in some doubt; see the notes after the results.", "structure": {"cell": {"a": 7.991}, "sites": [["Ba", "8c", 0.25, 0.25, 0.25], ["Si", "4a", 0, 0, 0]], "relaxed_in": "r²SCAN", "starting_structure": "a calculated one from the Open Quantum Materials Database"}, "values": {"band_gap_eV": 0.39, "gap_type": "direct", "valence_top_at": "X", "conduction_bottom_at": "X", "least_direct_gap_eV": 0.39, "band_gap_with_spin_orbit_eV": 0.33, "least_direct_gap_with_spin_orbit_eV": 0.33}, "ground_state": {"method": "r²SCAN", "program": "dft", "energy_above_hull_meV_per_atom": 32, "band_gap_eV": 0.19, "magnetic_order": "none"}, "notes_on_the_results": {"notes": ["The remaining notes are on the crystal's structure and ground state.", "The crystal lies 32 meV per atom above another structure of this formula, one from the Materials Project in space group Pnma."]}, "run_times": {"this_property": ["HSE06 single point with band energies, 2 runs (3 atoms, 5×5×5 k-mesh): 8 s (bands at 2 k-points) and 8 s (bands at 3 k-points) on 16 vCPUs (AMD EPYC).", "r²SCAN+SOC single point with band energies (3 atoms, 5×5×5 k-mesh, with a search for the band edges over many further k-points): 6 s on 16 vCPUs (AMD EPYC).", "HSE06+SOC single point with band energies, 2 runs (3 atoms, 5×5×5 k-mesh): 25 s (bands at 1 k-point) and 34 s (bands at 3 k-points) on 16 vCPUs (AMD EPYC).", "Together these used 22 vCPU-minutes."]}}